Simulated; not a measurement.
{"formula": "CaScNi10", "space_group": "Pmmm", "property": "magnetic ground state among collinear orders", "method": {"name": "r²SCAN", "program": "dft", "known_error": "On metals of V to Ni other than oxides and halides in our tests, it told rightly whether a magnet has a net moment or is an antiferromagnet in 82 of 96, made strong magnets' net moments 14% too large on average, and gave moments to 13 of 22 that have no magnetic order. Its competing phases and elements may have used any of our builds. Put on one zero, their energies agreed within 0.13 meV per atom in nine of ten, but about one magnetic run in fifty ended in another state."}, "notes": ["The moments are spins alone, and a site's is that within a sphere whose radius is about 0.4 of its atom's shortest bond.", "A label such as Ni1 counts that element's sites, in the structure's order.", "Moments that are too large can reverse the polarisation's sign, as they do in iron.", "In our tests r²SCAN made most magnetic metals' net moments too large, a few by over half. A weak moment can be several times too large, and even a large one may not be real."], "caution": "Some of these results are doubtful; see the notes after them.", "values": {"magnetic_order": "ferromagnetic", "kind_of_order_is_decided_in_this_method": true, "net_moment_μB_per_formula_unit": 4.41, "magnetisation_T": 0.33, "site_moments_μB": {"Ca": -0.05, "Sc": -0.12, "Ni1": 0.54, "Ni2": 0.6, "Ni3": 0.45, "Ni4": 0.5, "Ni5": 0.57}, "spin_polarisation_at_fermi_level_percent": -60, "list_of_orders": [{"order": "parallel spins", "energy_meV_per_magnetic_atom": 0}, {"order": "no moments", "energy_meV_per_magnetic_atom": 34}]}, "structure": {"cell": {"a": 3.907, "b": 4.788, "c": 8.299}, "sites": [["Ca", "1a", 0, 0, 0], ["Sc", "1g", 0, 0.5, 0.5], ["Ni", "1d", 0.5, 0, 0.5], ["Ni", "1f", 0.5, 0.5, 0], ["Ni", "2q", 0, 0, 0.3408], ["Ni", "2r", 0, 0.5, 0.1768], ["Ni", "4v", 0.5, 0.2538, 0.2567]], "relaxed_in": "r²SCAN", "starting_structure": "a calculated one, made by putting other elements into a structure from the Materials Project or the Crystallography Open Database and relaxing it with the learned potential PET-OMat"}, "ground_state": {"method": "r²SCAN", "program": "dft", "energy_above_hull_meV_per_atom": 8}, "notes_on_the_results": {"notes": ["By their coarse meshes of k-points, the list's energies can be several meV off.", "The polarisation is averaged over about 0.1 eV, and is negative since it favours the minority spin.", "This is the lowest state found from 12 collinear starts. The list's distances and energies, per Ni, are from rougher runs with fewer k-points, on the structure relaxed from parallel spins. With the two compared states relaxed and with the full k-points, the best other state lies 33 meV per Ni higher."]}}